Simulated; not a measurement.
{"film": "amorphous In–Ga–Zn oxide (In:Ga:Zn = 3:2:1)", "defect": "one added O", "series": "Added O atoms in amorphous In–Ga–Zn oxide (In:Ga:Zn = 3:2:1), from site to site", "method": "Plane-wave PAW DFT in our DFT code, at the one k-point (¼, ¼, ¼) and at the film's own fixed lattice. r²SCAN found the structures, with the middle of a smooth cutoff at 330 eV in the searches and then at 540 eV. HSE06, DD-PBE0 and HISS are single points at those structures, at 510 eV. DD-PBE0 has 1/ε∞ = 0.267 of exact exchange, by the film's calculated ε∞, and HISS is a double range-separated hybrid. An even number of electrons was relaxed without spin, and then tested for a lower magnetic state in r²SCAN, but in the hybrids only at a peroxide's saddles with a narrow gap. \"HSE06, relaxed\" is no single point, but has each structure converged again in HSE06. At each charge DFT relaxed starting structures about the site. Where a first round of those gave a form of the wanted sort, with an even number of electrons, a learned potential proposed more. The lowest form of that sort was taken, which needn't be the lowest in the cell. Where hops were searched, it then settled, step by step, into any lower minimum that it reaches with its charge kept, either over less than 0.2 eV or, if that minimum is no hop away, by a way no higher than its lowest hop. The film wasn't annealed about it. At −2 the added O is an oxide ion like the rest, and is taken to be the one that is left over when all O are matched to the perfect film's sites by the least movement. At 0 two O are bonded, as a peroxide. The first starts lay within about 3.5 Å of the chosen O, and were followed wherever they relaxed to. The charge −1, which has one hole within 4.2 Å of the added O, was searched from their forms. A single hole counts as trapped if two atoms have at least 0.45 of its spin in r²SCAN, by Hirshfeld's moments. r²SCAN tends to spread a hole, and to distort the film too little about it. It may find none where a hybrid would, and the hybrids' single points may bind one too weakly. That, or a missed form, would make the correlation energy U too low. So a hole was also relaxed in HSE06 directly, with the metals pushed back from one O near the defect, and the spin set there. It began from r²SCAN's lowest minimum, or from the form with no hole, and r²SCAN's starts may include its result. In \"HSE06, relaxed\", levels and comparisons between sites take the lower of the two forms, unless that hole went over 4.2 Å away. Where it's over 0.1 eV the lower, those comparisons leave out the other methods' values that involve this charge, as a film's means always do. They leave out those values in every method where HSE06's hole didn't stay at the defect, and r²SCAN's lies over 0.2 eV above one that spread or went elsewhere. A formation energy has the Fermi level at the same method's conduction edge, counts O from ½O₂ at rest, and has Kumagai and Oba's correction for a charge's images. A level (q/q′) is the Fermi level at which those charges' lowest forms tie. Unless they say otherwise, levels are counted from the same method's conduction edge in the perfect cell, with its atoms at rest, so a positive one is in the band. The valence edge is that cell's highest filled level, and a level under it means that the holes would rather be in the band. Two charges' forms may lie at different places, and what is calculated from both then includes the energy of that move. The edges are from a 2×2×2 mesh through Γ. Electrons that spread over more than a quarter of the atoms are the band's, and give no value. Atoms' charges and spins, lengths and harmonic wavenumbers are r²SCAN's, the last with all but the defect's own atoms held. A free energy adds the ideal gases, those atoms' modes and an O₂'s spin states, less the chosen O's three modes for each O of the film that those atoms include or replace, and no other change in the film's vibrations or edges. To see whether the glass itself had relaxed, each of r²SCAN's forms was undone and relaxed, which can miss a gain. A form one hop away wasn't, and may include one. It's the end of a hop that was recorded, and others may end lower. In, Ga and Zn count as bonded to O, F or N within 2.65, 2.35 and 2.5 Å, and to Cl within 0.35 more. Two anions are bonded within 2.1 Å, or 2.3 with Cl. A metal's count of O leaves out an added O₂. Its bond to O is broken or made if it passes that length by 0.15 Å on both sides. Coordinates are in Å from the middle of the defect's anions, or from the O that has most of a lone hole, as are a form's distances to the chosen site and to other forms. The film's change leaves out any atom that is added or taken out, with its bonds.", "film's_making": "The film is modelled by 8 cubic, periodic and stoichiometric cells of 174 atoms, with no surface and no hydrogen of their own. A learned potential cooled each from a melt, at 10 K/ps from 1,900 to 700 K, at no pressure. r²SCAN relaxed the cells to zero pressure, though a cube keeps a shear stress of about 1 GPa, and aged them: it put a vacancy (neutral, and +2) or a proton at each O, or a hydride beside each metal atom, relaxed, undid that and relaxed again, and kept any form that was over 0.04 eV lower with no O–O or metal–metal bond. A wider search can still find lower ones. A sputtered or ALD film isn't made so, and its structure may differ.", "known_errors": "At 30 sites of ten such defects in three compositions, r²SCAN's search was repeated with up to twice the starts and other random shakes. Of their 55 forms, 51 kept their energy within 0.05 eV. The other four differed by 0.3 to 0.5 eV (20 to 35% of r²SCAN's mean gap), two each way, so a search can miss a lower form. In cells four times as large, relaxed again in r²SCAN at the lower cutoff and with no new search, 55 formation energies moved by 0.13 eV, and 39 levels by 0.12 (root mean squares; both about 9% of that gap). Those of charged added O, of two holes and of two trapped electrons moved by up to 0.5. At the same structures, 16 r²SCAN levels differed in VASP by 0.04 eV, and 47 formation energies by 0.08 (root mean squares; 3 and 6% of that gap). From each method's conduction edge, 27 two-electron levels of added O, and of N, F or Cl in an O's place, lay on average 0.60 eV higher in r²SCAN than in the RPA with G₀W₀'s edge, and 0.42 higher in HSE06 (20 and 14% of G₀W₀'s gap). DD-PBE0's and HISS's differed from the RPA's by 2 and 4% of it (root mean squares).", "lab_check": "No energy or level of this defect in an amorphous film was compared with a measurement, so those and their trends with composition are unchecked. We found no sound measured energy of a peroxide of In, Ga or Zn. In crystals, the enthalpies of making Li₂O₂, SrO₂ and BaO₂ from their metals' oxides and O₂ were compared with measured ones, at 298 K and with r²SCAN's harmonic modes. HSE06's were too high by 0.29 eV for each added O (a root mean square; 49% of their size), which misses our bar of 0.2 eV, DD-PBE0's by 49%, HISS's by 41% and r²SCAN's by 27%. HSE06's changes between metals were off by 17% of the measured changes, within our bar of 50%. HSE06's gap of amorphous InGaZnO₄ is 21% under measured ones, and DD-PBE0's and HISS's are 8 to 9% over.", "cell": {"atoms": "In36 Ga24 Zn12 O102", "side_Å": 13.07, "film's_density_g/cm³": 6.15}, "site": "cell 1, site 157, an O that was chosen at random, apart from its cell's others", "cell's_gap_eV": {"r²SCAN": 1.32, "HSE06": 2.41, "DD-PBE0": 3.26, "HISS": 3.31, "HSE06, relaxed": 2.5}, "calculated_static_permittivity_in_the_correction": 14.0, "charges": [{"charge": "0", "starting_structures": "51", "it_is": "a peroxide ion", "bonds": ["O–O at 1.492 Å"], "its_anions": [{"atom": "O", "its_metals_(and_how_many_O_each_has)": "In at 2.15 Å (5 O), Zn at 2.17 Å (6 O), In at 2.55 Å (6 O)", "Bader_charge_e": -0.68}, {"atom": "O", "its_metals_(and_how_many_O_each_has)": "Ga at 1.88 Å (4 O), Zn at 2.19 Å (6 O)", "Bader_charge_e": -0.72}], "from_the_chosen_site_Å": 2.94, "film's_change": {"furthest_move": "O by 0.77 Å", "move_over_0.5_Å": "1 O", "bonds_broken": "1 In–O"}, "atoms_within_3.5_Å_xyz": "O -0.54 0.02 -0.52; O 0.54 -0.02 0.52; Zn 1.22 1.05 -1.26; Ga 0.30 -1.63 1.46; In -2.26 1.14 0.11; O -1.42 -2.12 0.89; O 0.44 2.72 -0.74; O 1.79 -0.56 -2.20; In -0.22 -1.04 -2.81; O -1.65 1.52 2.23; Zn 2.40 -1.88 -0.89; O 1.86 -2.46 0.92; O -0.93 0.99 -2.96; O 0.22 -2.81 -1.69", "its_own_atoms'_wavenumbers_cm⁻¹": [866, 512, 425, 322, 253, 158], "formation_energy_eV": {"r²SCAN": 0.69, "HSE06": 0.82, "DD-PBE0": 0.8, "HISS": 0.7, "HSE06, relaxed": 0.81}, "to_add_for_a_free_energy_eV": {"against": "0.2 bar of O₂"}}, {"charge": "−1", "starting_structures": "8", "its_anions": [{"atom": "O", "its_metals_(and_how_many_O_each_has)": "Ga at 1.83 Å (4 O), Zn at 1.95 Å (5 O), In at 2.21 Å (5 O)", "Bader_charge_e": -1.28}], "atoms_with_at_least_0.1_of_the_hole's_spin": [{"atom": "O", "its_metals_(and_how_many_O_each_has)": "Zn at 2.08 Å (5 O), In at 2.14 Å (5 O), In at 2.31 Å (6 O)", "Bader_charge_e": -0.81, "spin": 0.74, "is_the_defect's_own_atom": false}, {"atom": "O", "its_metals_(and_how_many_O_each_has)": "Ga at 1.87 Å (5 O), Ga at 1.90 Å (4 O), In at 2.18 Å (6 O)", "Bader_charge_e": -1.27, "spin": 0.1, "from_the_first_Å": 2.46, "is_the_defect's_own_atom": false}], "from_the_chosen_site_Å": 2.15, "film's_change": {"furthest_move": "O by 1.16 Å", "move_over_0.5_Å": "2 O", "bonds_broken": "1 Ga–O", "bonds_made": "1 In–O"}, "atoms_within_3.5_Å_xyz": "O 0.00 0.00 0.00; Ga -0.99 -1.48 0.41; Zn -0.32 0.81 -1.75; In 2.03 -0.48 0.73; O 0.30 -2.62 -0.31; O -2.21 -0.04 -1.87; Zn 0.96 -1.88 -2.01; O 2.57 -0.68 -1.27; O 1.46 2.09 -1.61; O -1.68 -1.49 2.12; O 1.40 -1.07 2.56; O 2.35 1.38 1.59; O 0.28 -0.48 -3.22; O -2.77 -1.88 -0.26; O -0.99 2.66 -1.86; O -0.54 3.31 0.88; Ga 0.38 3.40 -0.68", "formation_energy_eV": {"r²SCAN": 0.19, "HSE06": 0.37, "DD-PBE0": -0.02, "HISS": -0.2, "HSE06, relaxed": 0.34}, "of_which_the_images'_correction_in_r²SCAN_eV": 0.1, "the_hole_as_it_relaxed_in_HSE06_directly,_with_that_method's_lengths_and_spins": {"its_anions": [{"atom": "O", "its_metals_(and_how_many_O_each_has)": "Ga at 1.83 Å (4 O), Zn at 1.95 Å (5 O), In at 2.21 Å (5 O)"}], "atoms_with_at_least_0.1_of_the_hole's_spin": [{"atom": "O", "its_metals_(and_how_many_O_each_has)": "Zn at 2.10 Å (5 O), In at 2.14 Å (5 O), In at 2.36 Å (6 O)", "spin": 0.82, "is_the_defect's_own_atom": false}], "from_the_chosen_site_Å": 2.12, "from_the_other_charges'_forms_Å": {"0": 1.9, "−2": 0.2}, "film's_change": {"furthest_move": "O by 1.16 Å", "move_over_0.5_Å": "2 O", "bonds_broken": "1 Ga–O", "bonds_made": "1 In–O"}, "formation_energy_eV": {"HSE06, relaxed": 0.34}}}, {"charge": "−2", "starting_structures": "39", "it_is": "an oxide ion", "its_anions": [{"atom": "O", "its_metals_(and_how_many_O_each_has)": "Ga at 1.87 Å (5 O), Zn at 1.96 Å (5 O), In at 2.12 Å (5 O)", "Bader_charge_e": -1.28}], "from_the_chosen_site_Å": 2.25, "film's_change": {"furthest_move": "O by 0.81 Å", "move_over_0.5_Å": "1 O, 1 In and 1 Zn", "bonds_made": "1 In–O"}, "atoms_within_3.5_Å_xyz": "O 0.00 0.00 0.00; Ga -1.29 -1.36 0.04; Zn -0.32 0.77 -1.78; In 1.92 -0.58 0.68; O -2.07 -0.22 -1.62; O 0.06 -2.62 -0.48; O 2.53 -0.77 -1.33; Zn 0.90 -1.95 -2.10; O 1.47 2.04 -1.65; O -1.83 -1.56 1.88; O 2.35 1.27 1.54; O 1.39 -1.15 2.54; O 0.18 -0.57 -3.29; O -0.63 3.29 0.74; Ga 0.36 3.36 -0.77; O -0.91 2.63 -2.10", "its_own_atoms'_wavenumbers_cm⁻¹": [577, 515, 297], "highest_filled_Kohn–Sham_level,_where_it's_over_the_valence_edge_and_lies_at_the_defect,_from_the_conduction_edge_eV": {"r²SCAN": -0.77, "HSE06": -1.86, "DD-PBE0": -2.71, "HISS": -2.74, "HSE06, relaxed": -1.98}, "formation_energy_eV": {"r²SCAN": -0.66, "HSE06": -0.8, "DD-PBE0": -1.56, "HISS": -1.77, "HSE06, relaxed": -0.88}, "of_which_the_images'_correction_in_r²SCAN_eV": 0.39, "to_add_for_a_free_energy_eV": {"against": "0.2 bar of O₂", "100 °C": 0.39}}], "between_the_charges'_forms_in_r²SCAN_Å": {"0 and −1": 1.9, "0 and −2": 2.0, "−1 and −2": 0.1}, "levels_from_the_conduction_edge_eV": {"(0/−2)": {"r²SCAN": -0.68, "HSE06": -0.81, "DD-PBE0": -1.18, "HISS": -1.23, "HSE06, relaxed": -0.85}, "(0/−1)": {"r²SCAN": -0.5, "HSE06": -0.45, "DD-PBE0": -0.83, "HISS": -0.9, "HSE06, relaxed": -0.48}, "(−1/−2)": {"r²SCAN": -0.85, "HSE06": -1.17, "DD-PBE0": -1.54, "HISS": -1.56, "HSE06, relaxed": -1.22}}, "those_levels_over_the_valence_edge_eV": {"(0/−2)": {"r²SCAN": 0.65, "HSE06": 1.6, "DD-PBE0": 2.08, "HISS": 2.08, "HSE06, relaxed": 1.65}, "(0/−1)": {"r²SCAN": 0.82, "HSE06": 1.96, "DD-PBE0": 2.44, "HISS": 2.41, "HSE06, relaxed": 2.02}, "(−1/−2)": {"r²SCAN": 0.47, "HSE06": 1.24, "DD-PBE0": 1.73, "HISS": 1.75, "HSE06, relaxed": 1.28}}, "correlation_energy_U,_the_second_electron's_level_less_the_first's_eV": {"r²SCAN": -0.34, "HSE06": -0.72, "DD-PBE0": -0.71, "HISS": -0.66, "HSE06, relaxed": -0.74}, "stablest_of_these_charges_at_the_conduction_edge,_before_any_hop": {"r²SCAN": "−2", "HSE06": "−2", "DD-PBE0": "−2", "HISS": "−2", "HSE06, relaxed": "−2"}, "those_methods_agree_on_it": true, "note_on_the_runs": "A run of rough relaxations has up to four, with the time of all and the steps of the longest.", "run_times": ["rough r²SCAN relaxations of a search, in our DFT code, 36 runs (174 to 175 atoms): 153 to 1,535 s each on 4 vCPUs (AMD EPYC, Intel Xeon).", "relaxations with a learned potential, and not DFT, 2 runs (175 atoms): 6 to 8 s each on one shared H100.", "r²SCAN relaxation and single point, in our DFT code, 4 runs (175 atoms): 210 to 643 s each on 8 vCPUs (AMD EPYC, Intel Xeon).", "single points in HSE06, DD-PBE0, HISS, with the search for lower states, in our DFT code, 4 runs (175 atoms): 66 to 163 s each on one H100.", "HSE06 relaxation and single point, in our DFT code, 5 runs (175 atoms): 27 to 83 s each on one H100.", "r²SCAN force constants by finite differences, in our DFT code, 3 runs (174 to 175 atoms): 288 to 912 s each on 8 vCPUs (AMD EPYC, Intel Xeon).", "the molecule O₂ in each method, in our DFT code (2 atoms): 291 s on 8 vCPUs (AMD EPYC).", "rough r²SCAN relaxations of a search, in our DFT code (174 atoms): 8 s on one H200.", "r²SCAN relaxation and single point, in our DFT code (174 atoms): 12 s on one H200.", "single points in HSE06, DD-PBE0, HISS, with the search for lower states, in our DFT code (174 atoms): 38 s on one H200.", "HSE06 relaxation and single point, in our DFT code (174 atoms): 20 s on one H200.", "single points in r²SCAN, HSE06, DD-PBE0, HISS, with the search for lower states, in our DFT code (174 atoms): 121 s on one H200.", "single points in HSE06, with the search for lower states, in our DFT code (174 atoms): 51 s on one H200."]}